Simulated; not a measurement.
{"formula": "CdPaCl6", "space_group": "R-3", "property": "effective masses", "method": {"name": "r²SCAN+rVV10 without spin–orbit coupling or phonons, as the bare bands' conductivity masses, averaged over each edge's carriers at 300 K", "program": "The DFT code and BoltzTraP2 26.3.1"}, "notes": ["A carrier's mass is the harmonic mean over directions.", "The distance to the next band is the least at one k-point, among the states within 0.1 eV of the edge.", "A density-of-states mass is that of one band with both spins which would hold as many carriers.", "The moments are held in their order, which a real crystal may have lost at 300 K. Another order, even of nearly the same energy, can halve or double a heavy mass.", "Values are capped at 50 mₑ. A heavier mass is only rough, and the interpolation's noise can make it far too light.", "In reality an actinide's 5f bands are much changed by spin–orbit coupling and by correlation, which are left out, so the figures for any edge that is made of them are only a rough guide.", "Coordinates of k are in the reciprocal axes of the conventional cell.", "The remaining notes are on the crystal's structure and ground state.", "Few compounds of Pa have been made, so a missing competing phase is likelier than usual.", "A partly filled 5f shell has several states in r²SCAN, and a calculation can end in one that is up to 0.1 eV per atom above the lowest, with another gap and another ranking of the magnetic orders.", "r²SCAN puts the filled 5f levels of protactinium too high and the empty ones too low, so the real gap may be much wider than r²SCAN's, as it was by 1.5 to 2 eV in our tests of three dioxides.", "With spin–orbit coupling a gap in r²SCAN+rVV10 is usually too narrow, so it needn't be nearer the real one than the gap without.", "r²SCAN+rVV10 can choose the wrong magnetic order, or give one to a crystal that really has none."], "caution": "Some of these results are doubtful; see the notes after them.", "structure": {"cell": {"a": 6.436, "c": 18.177}, "sites": [["Cd", "3a", 0, 0, 0], ["Pa", "3b", 0, 0, 0.5], ["Cl", "18f", -0.0013, 0.3275, 0.2509]], "relaxed_in": "r²SCAN+rVV10", "starting_structure": "a calculated one from the Alexandria database"}, "values": {"electron_mass_mₑ": 3.7, "electron_masses_by_direction_mₑ": {"in the ab plane": 4.9, "along c": 2.6}, "electron_density_of_states_mass_mₑ": 2.3, "effective_density_of_conduction_states_at_300_K_per_cm3": 8.8e+19, "conduction_bottom_at": "zone-boundary point k = (0, 0, 1.5)", "distance_to_the_next_conduction_band_of_its_spin_eV": 0.21, "distance_to_the_conduction_bottom_of_the_other_spin_eV": 0.25, "hole_mass_mₑ": "over 50", "hole_masses_by_direction_mₑ": {"in the ab plane": "over 50", "along c": "over 50"}, "hole_density_of_states_mass_mₑ": 27, "effective_density_of_valence_states_at_300_K_per_cm3": 3.6e+21, "valence_top_at": "Γ", "distance_to_the_next_valence_band_of_its_spin_eV": 2.87, "distance_to_the_valence_top_of_the_other_spin_eV": 2.89}, "ground_state": {"method": "r²SCAN+rVV10", "program": "dft", "energy_above_hull_meV_per_atom": 35, "magnetic_order": "ferromagnetic", "kind_of_order_is_decided_in_this_method": false}, "notes_on_the_results": {"notes": ["The valence band comes within 0.02 eV of its top at the zone-boundary point k = (0, 0, 1.5) too.", "Holes, whose edge lies at Γ: 1400 mₑ in the ab plane and 12000 along c, with a harmonic mean of 2000. Their band comes within 0.02 eV of that edge at the zone-boundary point k = (0, 0, 1.5), where the gap counts as direct. Their density-of-states mass, that of one band with both spins which would hold as many carriers as all their valleys do, is 27.2 mₑ. At the edge's own wavevector, the next band of its spin lies 2.93 eV lower. Among the states within 0.1 eV of the edge, that vertical distance falls to about 2.87 eV. The other spin's edge lies about 2.89 eV lower.", "The gap of these bands, 1.05 eV, is well under HSE06's, 2.99, so their edges may be other states than the real ones, or have other shapes.", "The remaining notes are on the crystal's structure and ground state.", "The ground state's moments on protactinium are the spins alone, without the orbital moments that spin–orbit coupling brings. The real moments on protactinium, and their order, may be quite different, or they may vanish.", "The magnetic order is undecided, since the lowest states are too close to rank with confidence.", "The gap depends on the order: in r²SCAN+rVV10 and on the same k-points, another state, with opposed spins and no net moment, has a gap that is 0.09 eV wider."], "on_the_method": {"known_error": "We have no test on magnets or on bands as narrow as its electrons' and holes', whose masses depend strongly on the functional, and whose real carriers often hop as small polarons."}}, "run_times": {"this_property": ["r²SCAN+rVV10 single point with band energies, 5 runs (8 atoms, 200 k-points, spin-polarised): from 6 s (bands at 1 k-point) to 63 s (bands at 320 k-points) on 16 vCPUs (Intel Xeon), summing to 2.0 min.", "BoltzTraP2, band interpolation and Boltzmann transport (8 atoms, 6 bands, 314 irreducible k-points): 5 s on 4 vCPUs (Intel Xeon).", "Together these used 32 vCPU-minutes."]}}